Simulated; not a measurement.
{"formula": "Mg48Si34O85(OH)62", "space_group": "Pm", "property": "a calculation that gave no result", "of": "relaxed structure and ground state", "method": {"name": "optB88-vdW", "program": "VASP 6.6.1", "in_general": "The crystal is relaxed with density functional theory in VASP, a plane-wave PAW code, using optB88-vdW, a nonlocal van der Waals functional, with spin. DFT starts from a learned potential's guess (PET-MAD or PET-OMat) where that lies near the starting structure, and from the starting structure too where the guess goes far. A few collinear magnetic orders are tried wherever a moment survives, and the relaxation keeps the starting symmetry unless such an order lowers it. All this is at 0 K, for perfectly ordered crystals, without zero-point energy, spin–orbit coupling or a Hubbard U. VASP gives the energies, forces and stresses, and our own optimiser moves the atoms and the cell, with the stress corrected for the finite cutoff."}, "notes": ["Its times may leave out other runs that it had begun."], "structure": {"relaxed_in": null, "starting_structure": "a measured one from the Crystallography Open Database", "before_relaxation": {"space_group": "Pm", "cell": {"a": 7.263, "b": 9.251, "c": 43.505, "beta": 91.32}, "sites": [["Mg", "1a", 0, 0, 0], ["Mg", "1a", 0.0065, 0, 0.2498], ["Mg", "1a", 0.0219, 0, 0.1245], ["Mg", "1a", 0.8448, 0, 0.6256], ["Mg", "1a", 0.8573, 0, 0.5014], ["Mg", "1a", 0.8692, 0, 0.7502], ["Mg", "1a", 0.9219, 0, 0.3759], ["Mg", "1a", 0.9344, 0, 0.8756], ["Mg", "1b", 0.0139, 0.5, 0.0623], ["Mg", "1b", 0.0186, 0.5, 0.1872], ["Mg", "1b", 0.8453, 0.5, 0.5637], ["Mg", "1b", 0.8519, 0.5, 0.6878], ["Mg", "1b", 0.8815, 0.5, 0.4389], ["Mg", "1b", 0.8974, 0.5, 0.813], ["Mg", "1b", 0.9692, 0.5, 0.3127], ["Mg", "1b", 0.9721, 0.5, 0.9379], ["Mg", "2c", 0.0014, 0.3338, 0.2498], ["Mg", "2c", 0.0011, 0.3336, 0.9999], ["Mg", "2c", 0.014, 0.1661, 0.0622], ["Mg", "2c", 0.0161, 0.1661, 0.1872], ["Mg", "2c", 0.0194, 0.3332, 0.1244], ["Mg", "2c", 0.8447, 0.3335, 0.6253], ["Mg", "2c", 0.8459, 0.1667, 0.5635], ["Mg", "2c", 0.8517, 0.1667, 0.6877], ["Mg", "2c", 0.8559, 0.3336, 0.5012], ["Mg", "2c", 0.8681, 0.3334, 0.75], ["Mg", "2c", 0.8794, 0.1657, 0.4388], ["Mg", "2c", 0.8963, 0.166, 0.8128], ["Mg", "2c", 0.921, 0.3336, 0.376], ["Mg", "2c", 0.9345, 0.3334, 0.8757], ["Mg", "2c", 0.9686, 0.1669, 0.3129], ["Mg", "2c", 0.9715, 0.1661, 0.9382], ["H", "1a", 0.1405, 0, 0.5445], ["H", "1a", 0.1405, 0, 0.6676], ["H", "1a", 0.1755, 0, 0.4204], ["H", "1a", 0.1815, 0, 0.7905], ["H", "1a", 0.2265, 0, 0.9153], ["H", "1a", 0.2555, 0, 0.2949], ["H", "1a", 0.2765, 0, 0.0413], ["H", "1a", 0.2845, 0, 0.1673], ["H", "1a", 0.5725, 0, 0.5842], ["H", "1a", 0.5845, 0, 0.7096], ["H", "1a", 0.5985, 0, 0.4579], ["H", "1a", 0.6355, 0, 0.8355], ["H", "1a", 0.6605, 0, 0.3304], ["H", "1a", 0.6875, 0, 0.9601], ["H", "1a", 0.7175, 0, 0.206], ["H", "1a", 0.7265, 0, 0.0832], ["H", "1b", 0.1325, 0.5, 0.6066], ["H", "1b", 0.1525, 0.5, 0.4822], ["H", "1b", 0.1535, 0.5, 0.729], ["H", "1b", 0.2105, 0.5, 0.8528], ["H", "1b", 0.2135, 0.5, 0.3575], ["H", "1b", 0.2605, 0.5, 0.9781], ["H", "1b", 0.2765, 0.5, 0.2302], ["H", "1b", 0.2845, 0.5, 0.1045], ["H", "1b", 0.5745, 0.5, 0.6464], ["H", "1b", 0.5785, 0.5, 0.521], ["H", "1b", 0.6095, 0.5, 0.7728], ["H", "1b", 0.6285, 0.5, 0.3937], ["H", "1b", 0.6535, 0.5, 0.8976], ["H", "1b", 0.6925, 0.5, 0.2674], ["H", "1b", 0.7105, 0.5, 0.0217], ["H", "1b", 0.7255, 0.5, 0.145], ["H", "2c", 0.2295, 0.3324, 0.9156], ["H", "2c", 0.2495, 0.3331, 0.295], ["H", "2c", 0.2625, 0.1679, 0.9787], ["H", "2c", 0.2785, 0.333, 0.0418], ["H", "2c", 0.2795, 0.1669, 0.2303], ["H", "2c", 0.2815, 0.333, 0.1671], ["H", "2c", 0.2845, 0.1688, 0.1042], ["H", "2c", 0.5745, 0.1671, 0.5208], ["H", "2c", 0.5755, 0.3332, 0.5842], ["H", "2c", 0.5765, 0.1661, 0.6468], ["H", "2c", 0.5835, 0.3339, 0.7097], ["H", "2c", 0.5995, 0.332, 0.4584], ["H", "2c", 0.6035, 0.1664, 0.7729], ["H", "2c", 0.6245, 0.167, 0.3941], ["H", "2c", 0.6355, 0.3321, 0.8356], ["Si", "2c", 0.2237, 0.1664, 0.6068], ["Si", "2c", 0.2259, 0.3341, 0.5465], ["Si", "2c", 0.2276, 0.334, 0.6672], ["Si", "2c", 0.2363, 0.1654, 0.487], ["Si", "2c", 0.2411, 0.1661, 0.7277], ["Si", "2c", 0.2642, 0.3342, 0.4275], ["Si", "2c", 0.2656, 0.3336, 0.7876], ["Si", "2c", 0.3015, 0.1654, 0.8468], ["Si", "2c", 0.3011, 0.1663, 0.3674], ["Si", "2c", 0.5653, 0.1646, 0.9033], ["Si", "2c", 0.5739, 0.3353, 0.3224], ["Si", "2c", 0.605, 0.3339, 0.9627], ["Si", "2c", 0.6117, 0.1656, 0.2631], ["Si", "2c", 0.624, 0.1663, 0.0222], ["Si", "2c", 0.6313, 0.3332, 0.2032], ["Si", "2c", 0.6352, 0.3326, 0.0825], ["Si", "2c", 0.6374, 0.1655, 0.1428], ["O", "1a", 0.0028, 0, 0.5445], ["O", "1a", 0.0045, 0, 0.6676], ["O", "1a", 0.0376, 0, 0.4204], ["O", "1a", 0.0417, 0, 0.7905], ["O", "1a", 0.0889, 0, 0.9153], ["O", "1a", 0.116, 0, 0.2949], ["O", "1a", 0.1405, 0, 0.0413], ["O", "1a", 0.1491, 0, 0.1673], ["O", "1a", 0.3033, 0, 0.6045], ["O", "1a", 0.3166, 0, 0.4851], ["O", "1a", 0.3227, 0, 0.7249], ["O", "1a", 0.3697, 0, 0.8394], ["O", "1a", 0.3748, 0, 0.3688], ["O", "1a", 0.4905, 0, 0.9124], ["O", "1a", 0.5205, 0, 0.2613], ["O", "1a", 0.5505, 0, 0.1436], ["O", "1a", 0.5535, 0, 0.0225], ["O", "1a", 0.7071, 0, 0.5842], ["O", "1a", 0.7215, 0, 0.7096], ["O", "1a", 0.7366, 0, 0.4579], ["O", "1a", 0.7726, 0, 0.8355], ["O", "1a", 0.7987, 0, 0.3304], ["O", "1a", 0.8263, 0, 0.9601], ["O", "1a", 0.856, 0, 0.206], ["O", "1a", 0.8641, 0, 0.0832], ["O", "1b", 0.0136, 0.5, 0.4822], ["O", "1b", 0.0164, 0.5, 0.729], ["O", "1b", 0.0731, 0.5, 0.8528], ["O", "1b", 0.0749, 0.5, 0.3575], ["O", "1b", 0.1242, 0.5, 0.9781], ["O", "1b", 0.1383, 0.5, 0.2302], ["O", "1b", 0.1491, 0.5, 0.1045], ["O", "1b", 0.3058, 0.5, 0.5451], ["O", "1b", 0.3102, 0.5, 0.6655], ["O", "1b", 0.3417, 0.5, 0.7827], ["O", "1b", 0.3438, 0.5, 0.4268], ["O", "1b", 0.4635, 0.5, 0.3174], ["O", "1b", 0.5265, 0.5, 0.9648], ["O", "1b", 0.5485, 0.5, 0.2056], ["O", "1b", 0.5545, 0.5, 0.0827], ["O", "1b", 0.711, 0.5, 0.6464], ["O", "1b", 0.716, 0.5, 0.521], ["O", "1b", 0.7479, 0.5, 0.7728], ["O", "1b", 0.7666, 0.5, 0.3937], ["O", "1b", 0.7926, 0.5, 0.8976], ["O", "1b", 0.8311, 0.5, 0.2674], ["O", "1b", 0.8494, 0.5, 0.0217], ["O", "1b", 0.863, 0.5, 0.145], ["O", "1b", 0.9961, 0.5, 0.6066], ["O", "2c", 0.003, 0.166, 0.6064], ["O", "2c", 0.0105, 0.3344, 0.5449], ["O", "2c", 0.014, 0.3332, 0.6681], ["O", "2c", 0.0183, 0.1665, 0.4834], ["O", "2c", 0.0206, 0.1664, 0.7293], ["O", "2c", 0.0428, 0.3328, 0.4215], ["O", "2c", 0.0468, 0.3329, 0.791], ["O", "2c", 0.0773, 0.1677, 0.3579], ["O", "2c", 0.0812, 0.168, 0.8536], ["O", "2c", 0.0902, 0.3324, 0.9156], ["O", "2c", 0.1121, 0.3331, 0.295], ["O", "2c", 0.1232, 0.1679, 0.9787], ["O", "2c", 0.1378, 0.1669, 0.2303], ["O", "2c", 0.1419, 0.333, 0.0418], ["O", "2c", 0.1466, 0.333, 0.1671], ["O", "2c", 0.1499, 0.1688, 0.1042], ["O", "2c", 0.307, 0.2624, 0.5773], ["O", "2c", 0.3106, 0.2381, 0.638], ["O", "2c", 0.3122, 0.2409, 0.5179], ["O", "2c", 0.3208, 0.2614, 0.6985], ["O", "2c", 0.3246, 0.2598, 0.4596], ["O", "2c", 0.3348, 0.233, 0.7588], ["O", "2c", 0.3638, 0.2664, 0.8179], ["O", "2c", 0.3855, 0.2453, 0.4027], ["O", "2c", 0.4425, 0.2237, 0.8748], ["O", "2c", 0.4725, 0.2343, 0.3458], ["O", "2c", 0.5034, 0.2647, 0.9323], ["O", "2c", 0.5158, 0.262, 0.2889], ["O", "2c", 0.5359, 0.247, 0.9923], ["O", "2c", 0.5441, 0.2375, 0.2306], ["O", "2c", 0.5508, 0.2533, 0.0511], ["O", "2c", 0.5533, 0.2586, 0.1709], ["O", "2c", 0.5568, 0.244, 0.1112], ["O", "2c", 0.7079, 0.3332, 0.5842], ["O", "2c", 0.7115, 0.1661, 0.6468], ["O", "2c", 0.7136, 0.1671, 0.5208], ["O", "2c", 0.7211, 0.3339, 0.7097], ["O", "2c", 0.7383, 0.332, 0.4584], ["O", "2c", 0.7434, 0.1664, 0.7729], ["O", "2c", 0.7616, 0.167, 0.3941], ["O", "2c", 0.7718, 0.3321, 0.8356], ["O", "2c", 0.7912, 0.1664, 0.8978], ["O", "2c", 0.7923, 0.3322, 0.3305], ["O", "2c", 0.825, 0.3338, 0.9604], ["O", "2c", 0.8309, 0.1652, 0.2679], ["O", "2c", 0.8511, 0.167, 0.0217], ["O", "2c", 0.8588, 0.333, 0.206], ["O", "2c", 0.8642, 0.1667, 0.1446], ["O", "2c", 0.8661, 0.3326, 0.0832]]}}, "notes_on_the_results": {"notes": ["It was stopped before it finished."]}, "run_times": {"this_calculation": ["The learned potential PET-MAD, first guess at the structure, which DFT may not use (291 atoms): 5.5 min on 4 vCPUs (AMD EPYC).", "VASP, optB88-vdW single point (291 atoms, 6 k-points, spin-polarised, light settings): 5.5 h on 32 vCPUs (AMD EPYC).", "The learned potential PET-OMat, finite-difference Hessian to precondition DFT's relaxation (291 atoms): 12 min on 4 vCPUs (AMD EPYC).", "VASP, optB88-vdW relaxation, unfinished (291 atoms, 6 k-points): 10 h on 32 vCPUs (AMD EPYC).", "VASP, optB88-vdW single point, unfinished, 2 runs (291 atoms, 6 k-points, spin-polarised, light settings): 6.2 to 10 h each on 32 vCPUs.", "VASP, check of an input that wasn't run, unfinished: 2 s on 32 vCPUs (AMD EPYC).", "Together these used 1015 vCPU-hours."]}}